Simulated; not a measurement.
{"formula": "K2CeYS4", "space_group": "P2/m", "property": "refractive index and optical absorption", "method": {"name": "r²SCAN+rVV10 by independent particles, moved to HSE06's gap, without excitons, local fields, phonons or spin–orbit coupling", "program": "dft", "known_error": "We have no test on magnets, and in our tests on 54 other crystals with direct gaps over 1.2 eV, it missed the refractive index measured below the gap by 3% on average."}, "notes": ["Spin–orbit coupling, which is left out, splits a partly filled f shell, and may change the gap and this spectrum markedly.", "The onsets share the error of HSE06's gap. We have no test on such magnets, and in our tests on 44 magnetic insulators of 3d metals HSE06 missed the measured gap by 0.7 eV on average.", "Coordinates of k are in the reciprocal axes of the conventional cell.", "The remaining notes are on the crystal's structure and ground state.", "r²SCAN leaves the 4f electron of trivalent Ce at the Fermi level, which can make an insulator a metal. A partly filled 4f shell has several states in r²SCAN, and a calculation can end in one that is up to 0.1 eV per atom above the lowest.", "Beside the open 4f shell of trivalent Ce, Eu or Yb, the gap in r²SCAN+rVV10 usually opens at the 4f levels, and was 4 to 8 times too narrow in our tests on five oxides.", "r²SCAN+rVV10 can choose the wrong magnetic order, or give one to a crystal that really has none."], "caution": "Some of these results are doubtful; see the notes after them.", "values": {"refractive_index_at_long_wavelengths": 2.0, "electronic_permittivity": 4.01, "refractive_index_at_589_nm": 2.06, "refractive_index_at_589_nm_by_polarisation": {"perpendicular to the ab plane": 1.99, "along b": 2.09, "along a": 2.09}, "birefringence_at_long_wavelengths": 0.093, "birefringence_at_589_nm": 0.109, "abbe_number": 23, "onset_of_direct_absorption_at_1_per_μm_eV": 2.98, "onset_above_band_gap_eV": 0.13, "onset_of_direct_absorption_at_10_per_μm_eV": 5.48, "direct_absorption_at_589_nm_per_μm": 0, "efficiency_of_an_ideal_solar_cell_0.5_μm_thick_by_direct_absorption_percent": 4.1}, "structure": {"cell": {"a": 7.146, "b": 4.12, "c": 7.642, "beta": 108.1}, "sites": [["K", "1a", 0, 0, 0], ["K", "1e", 0.5, 0.5, 0], ["Ce", "1f", 0, 0.5, 0.5], ["Y", "1g", 0.5, 0, 0.5], ["S", "2m", 0.2454, 0, 0.7088], ["S", "2n", 0.273, 0.5, 0.2945]], "relaxed_in": "r²SCAN+rVV10", "starting_structure": "a calculated one from the Alexandria database"}, "ground_state": {"method": "r²SCAN+rVV10", "program": "dft", "energy_above_hull_meV_per_atom": 7, "magnetic_order": "ferromagnetic", "kind_of_order_is_decided_in_this_method": false}, "notes_on_the_results": {"notes": ["Every transition is moved up by 2.16 eV, which makes the least direct gap 2.85 eV, as in HSE06. That is also its band gap.", "The transition across r²SCAN+rVV10's least direct gap, at the zone-boundary point k = (0.5, 0.5, −0.5), is weak: its Kane energy 2|p|²/m is 0.03 eV, as a mean over polarisations. The first transition at that point whose mean Kane energy is 1 eV or more lies 2.39 eV higher.", "Some polarisation reaches 1 per μm at 2.90 eV, but from 4.53 to 5.21 eV none does, and only at 5.33 eV do they all. The first polarisation lies along b and the last along c, 90° apart. In between, the strongest absorption falls back to 0.41 per μm, at 4.65 eV.", "Up to 10 eV, the mean ε₂, smoothed by 0.1 eV, has peaks of 0.27 at 3.2 eV, 5.7 at 6.3 eV and 7.3 at 8.9 eV.", "Sunlight (AM1.5G) offers 2.7 mA/cm² above the band gap of 2.85 eV, of which a film 500 nm thick on a mirror, with no reflection at its front, absorbs 1.8. With only the radiative loss of a perfect absorber with that gap, a film's efficiency would be 4.1%. That is as uncertain as the absorption near the edge.", "The shift exceeds the gap that it corrects, so the strength of the absorption near the edge is uncertain. Where that absorption is strong, the index is uncertain too, even at long wavelengths. In a magnet one shift for all transitions is crude, and those within an ion's own shell, which colour many such crystals, are missing. r²SCAN+rVV10 misplaces the f levels of Ce, so the transitions from or to them are unreliable.", "A weaker band lies below the main absorption, and the onset at 1 per μm may be either's.", "The remaining notes are on the crystal's structure and ground state.", "The magnetic order is undecided, since the lowest states are too close to rank with confidence."]}, "run_times": {"this_property": ["HSE06 single point with band energies (8 atoms, 45 k-points, bands at 8 k-points, spin-polarised): 3.1 min on 16 vCPUs (Intel Xeon).", "r²SCAN+rVV10 single point with independent-particle optics, 2 runs (8 atoms, 200 k-points, spin-polarised): 49 s (1 k-point for the optics, 30 empty bands) and 3.6 min (56 empty bands, k·p interpolation between the k-points) on 16 vCPUs (Intel Xeon).", "Together these used 2.0 vCPU-hours."]}}